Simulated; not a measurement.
{"film": "RuAl", "face": "RuAl(100)", "precursor": "Ru(Me-amd)2(CO)2", "co_reactants": ["Al(N(CH3)2)3", "H2"], "abbreviations": {"HMe-amd": "N,N'-dimethylacetamidine, C4H10N2", "Me-amd": "N,N'-dimethylacetamidinate, C4H9N2"}, "about": "A calculated cycle of thermal atomic layer deposition (ALD), in growth on one face of the film itself, so it says nothing of nucleation on another material. Its values are calculated, and use a measurement only where they say so. The precursor and the process may never have been tried, and volatility wasn't calculated. * marks an adsorbed species, (g) a gas and (s) a solid. Formulas show which atoms are joined, and no multiple bonds.", "caveat": "In rev-vdW-DF2's tests of this slab with Cl, CO and an adatom, a finer k-mesh than the energies' moved an energy of adsorption by up to 0.02 eV (0.9%), a wider cell (where the site was the same) by 0.02 eV (0.9%), and more held layers by 0.02 eV (1.2%), where the percentages are of those energies' mean size.", "series": ["Thermal ALD on RuAl(100) with Al(N(CH3)2)3 and then H2, in which the metal's precursor changes", "Thermal ALD on RuAl(100) from Ru(Me-amd)2(CO)2, in which the co-reactant changes", "Thermal ALD from Ru(Me-amd)2(CO)2 and Al(N(CH3)2)3 and then H2, in which the film or its face changes"], "conditions": "Ru(Me-amd)2(CO)2 at 10 Pa for 2 s, then Al(N(CH3)2)3 at 100 Pa for 10 s, then H2 at 100 Pa for 10 s, each followed by 5 s in vacuum. Single Al(N(CH3)2)3 units are in equilibrium with larger molecules, which are taken to land as such units with no barrier.", "method": {"slab": "The slab was cut from the crystal at rev-vdW-DF2's lattice (a = 2.993 Å), and is 8.8 Å thick, with its lowest 57% of atoms held and Al outermost. In rev-vdW-DF2 it had the lowest surface energy of 8 endings of 5 low-index faces that aren't polar, each in its smallest cell, at chemical potentials midway between those of the film's equilibria with its two neighbouring solids.", "dft": "Plane-wave PAW DFT in our DFT code. Each adsorbed fragment and each step was calculated alone on a slab about 11 to 14 Å wide. Learned potentials proposed poses and paths, and rev-vdW-DF2 gave the structures and the adsorbates' harmonic vibrations. r²SCAN+rVV10, optB88-vdW and RPBE are single points on those. optB88-vdW is close kin to rev-vdW-DF2, so their agreement shows little. RPBE has no dispersion, and can leave a molecule unbound on those structures, which acts as a false barrier to its landing, so its kinetics means little for bulky precursors.", "network": "The steps were listed by rule: the loss of each ligand, the scissions of small fragments, chosen transfers of H and of ligands, and the ways to volatile products. A step outside that list may be faster. A metal complex or silane that any of our cycles doses is taken only in the pose in which it lands, even where a step makes it on the face. Some have a form that is lower by 0.2 to about 2 eV, so such a step can be far too slow. A larger ligand breaks down only by the one or two routes that a rough search with the learned potential PET-MAD found easiest, and takes H in one order. That choice matters: for one Ru precursor, adding other cycles' carbon fragments cut the growth 7 to 600 times, and the precursor's own deposition thousands of times. The co-reactant by itself runs on all this cycle's steps, which depend on the precursor's ligands, so its own deposit, and whether growth counts as self-limited, can differ greatly between cycles on one face.", "rates": "Harmonic transition-state theory, on the adsorbates' own modes less a saddle's lowest, with those under 50 cm⁻¹ raised to that, and ideal gases with their full entropy. There's no tunnelling, and equivalent paths count once. Diffusion and a molecule's landing in its adsorbed state are assumed to have no barrier. An atom joins or leaves a solid, with no barrier, as a bare adatom. On a flat face a lone one usually lies well above the solid, so the last ligand may leave more easily at a real step or island. A metal atom can also do so with one of the face's O, as at a kink, and in a further run with one halogen. Either can give etching, which may or may not be real. Where DFT's layers of a compound film's own elements, or of Al or Zn, gather into islands, atoms also pass straight between those and the solids, which can speed etching as well as growth, though a step's values are a lone adatom's. Other atoms first have to leave theirs.", "simulation": "Our own mean-field rate equations, with 15 sites a nm² and nothing fitted to measurements, ran from the clean face for up to 100 cycles. Residues can go on building up for thousands, so even a growth that isn't marked as still changing may later fall, or stop. By-products never return, one with a metal, Si or B but no C or H leaves no faster than its vapour pressure in that functional allows (where it isn't also a reactant, and the calculated solids and 100 Pa of O2 can make it up; RPBE's is often many powers of ten above the others', and can give false etching), and the face keeps its structure. In a cycle, residues stay on top and block the face, and a solid that their chemical potentials favour is only noted. The precursor was also run by itself, on the steps that all its cycles on this face share, and once more with its metal's carbides, nitrides, oxides and phosphides free to grow and one atomic layer of the film within reach. Any carbon of its own can also become graphite, with no barrier, in a third such run, and in no other. In those three its own O, and its N except on a nitride, are crowded as its other fragments are. No other solid has a surface of its own, so the model can miss the growth of an oxide that ends a real window. The cycles ended sooner only where they repeated exactly, or were very slow to integrate. Any others are marked as still changing if their deposit varied by over 5% plus 0.005 atoms a nm² in the last 30, unless they swing. A swing's mean can depend on the time steps. The metal and each calculated compound of the film's two elements can grow, with no barrier to nucleation or to mixing, though a bare metal atom reaches a compound only through its pure solid, and one atomic layer of the earlier film can react in each cycle, or in the whole of a reactant's run by itself. Many windows rest on that depth. Bare foreign adatoms that are under 1e-20 a site name no solid, unless the face also holds islands of them, or bare carbon chains.", "crowding": "A fragment's binding weakens as in DFT's layers of it, or of one with the same two or more atoms other than H, and steeply beyond the densest, which a small cell can make too sharp for a large ligand. Any other, and NH3, is raised by the layer's spreading pressure times its van der Waals footprint, and if it's volatile by at most its binding. Any attraction in DFT's layers is left out, unless single atoms gather into islands. A gas with a calculated vapour pressure counts as volatile above 1e-4 Pa, a sharp switch that can itself start or stop the growth. Only this cycle's own layers lend their curves, so another cycle on this face may crowd the same fragment differently. A molecule that may lie on top of the layer takes almost no room, so one that evaporates slowly can pile up past a layer. A metal complex's saddle is raised as its reactants are, and any other by the mean of its two sides. There are no hydrogen bonds between unlike species, so NH3 and H2O are hindered too much. In 5678 of our rev-vdW-DF2 calculations of a fragment or a saddle in a layer of another, made after this rule was chosen, the mean rise was 0.52 eV, and 0.80 eV by this rule, whose mean error was 0.50 eV (77% of the rises' mean size). 40% of those layers were of O, CO, Cl or F, and 75% on pure metals. A full layer can jam, since a step's products need their whole size in it, which can give a false lack of growth. Growth can be very sensitive to those sizes: making one residue 7% smaller cut one cycle's a hundredfold, and giving fragments that differ only in H their own sizes, in place of one, moved some onsets by over 200 K, in several functionals alike. The model also assumes that H crowds only H, that bare metal atoms crowd only each other, that a co-reactant's own O, N, halogen, Si, B, Al or Zn species crowd only each other (but for O beside a halide or oxide precursor), and that all the rest crowd each other. In DFT's layers those groups do crowd each other. The assumption stands in for a real layer's defects and for reactions on top of it, so the groups' amounts can add up to more than a real face holds. One further run has a single group. Where a layer was calculated in two cells, and its lone fragment binds more strongly in the wider one than in the narrower, that gain is left out, as is any smaller repulsion."}, "checks_against_measurements": ["This model missed our pass mark against published processes (70% of each outcome right, and temperatures within 50 K, better than guessing their median and 75% in order). So did an earlier version, whose cases guided its changes. It ran at its own doses, on flat faces, and is fitted to no case, but wasn't built blind to any. Growth counted, self-limited or not, at any temperature that the paper tried, unless one foreign solid stayed favoured. The figures are rev-vdW-DF2's. Its new cases are too few for a pass. Of 6 processes that grew the metal, it grew it in 3, but all of those are just old cases with one more dose. In 6 that grew an oxide or a nitride, it grew no metal, but nothing else either. For 7 precursors, its temperatures of decomposition were a mean 219 K from the published ones (42% of the absolute temperature; +162 K with its sign), or 120 K (23%; +40 K) if their carbon can become graphite, against 85 K for guessing their median. Many of the published ones are only upper bounds, and one is disputed. On the old cases, which are no test of the changes, it grew the metal in 19 of the 24 that did (RPBE in 4, and rev-vdW-DF2 in 2 if every adsorbate crowds every other), and wrongly in 3 of the 11 that didn't. It was off by 78 K (16%; +58 K) in 18 lowest reported temperatures of growth, against 47 K for guessing, and by 267 K (50%; +255 K) in 8 of decomposition, or 126 K (24%; +37 K) with graphite, against 86 K. Temperatures outside 50 to 650 °C count as those ends, and without graphite 9 of the 15 precursors didn't decompose below 650 °C. Most of the processes that grew the metal burn the ligands of Ru, Rh or Ir, and none confirms the model's growth from a chloride, or of a silicide or an aluminide.", "Against the tabulated enthalpies of 26 whole reactions of 12 precursors (halides, carbonyls and RuO₄), for each molecule of precursor, the mean absolute error was 1.57 eV (47% of the mean size) in rev-vdW-DF2, 1.59 (47%) in r²SCAN+rVV10, 1.94 (57%) in optB88-vdW and 1.76 (52%) in RPBE. Every one was too far uphill in every method, so the methods' spread doesn't show this error. VASP repeated three of them in all but RPBE, and was a further 0.05 to 0.36 eV uphill (2% to 13% of the error). In rev-vdW-DF2, 93 differences between them of over 0.3 eV (5.1 on average) were 15% off, and 95% had the right sign. So rev-vdW-DF2 missed our pass mark (0.5 eV and 15%). For 3 that burn two precursors' ligands, the mean absolute error was 5.53 eV (8.9% of the mean size) in rev-vdW-DF2, 4.46 (7.1%) in r²SCAN+rVV10, 5.67 (9.1%) in optB88-vdW and 4.88 (7.8%) in RPBE. So rev-vdW-DF2 missed our pass mark (the same).", "Against 15 barriers of small molecules on Ru, Rh, Ir and NiAl, derived from measurements (three are those of functionals that match molecular beams, one of them RPBE), the mean absolute error was 0.41 eV (46% of the mean size) in rev-vdW-DF2, 0.50 (55%) in r²SCAN+rVV10, 0.35 (39%) in optB88-vdW and 0.16 (18%) in RPBE. On average rev-vdW-DF2 put the 7 from the gas 0.56 eV (77%) too low, the 5 splittings on the surface 0.29 eV (31%) too low and the 3 recombinations 0.28 eV (22%) too high. In rev-vdW-DF2, 29 differences between them of over 0.2 eV (0.87 on average) were 58% off, and 86% had the right sign. So rev-vdW-DF2 missed our pass mark (0.2 eV and 25%, with differences under 50% off and 85% right in sign). RPBE met it. Trends between faces are barely tested. No measured case had a halogen, a precursor or a large ligand, or was on Mo or a silicide.", "Against 9 binding energies of H, O and small molecules on Ru, Rh and Ir, derived from measurements, the mean absolute error was 0.33 eV (29% of the mean size) in rev-vdW-DF2, 0.49 (43%) in r²SCAN+rVV10, 0.33 (29%) in optB88-vdW and 0.29 (25%) in RPBE. In rev-vdW-DF2, all of them were too strong. RPBE's error is mostly that of NH₃ and two alkanes, which it binds too weakly or not at all. In rev-vdW-DF2, 7 differences between them of over 0.2 eV (0.61 on average) were 25% off, and 100% had the right sign. So rev-vdW-DF2 missed our pass mark (0.2 eV and 25%, with differences under 50% off and 85% right in sign). Trends between faces are barely tested. No measured case had a halogen, a precursor or a large ligand, or was on Mo or a compound."], "this_network": {"fragments": 97, "steps": {"with a saddle": 152, "with no saddle on their lowest proposed path": 2, "with an estimated top": 1, "left out for want of a value": 1}, "layers": 20, "left_out": ["Ru(Me-amd)2(CO)2* + H* → Ru(Me-amd)(CO)2* + HMe-amd*"]}, "how_steps_are_given": "Each functional's list is the reaction energy and the barrier (electronic, in eV), and log10 of the rate constant per second at 200, 300 and 400 °C. All are for the bare face, and count from reactants that lie apart, so crowding changes them. A rate is the constant times each reactant's coverage, and a landing's is for one site at its dose's pressure. The bonds and the prefactor are rev-vdW-DF2's, and the prefactor goes with the electronic barrier at 300 °C. The lists of fastest steps rank only scissions, chosen transfers and desorption, and not additions or most other reverse steps, which may be faster.", "cycle": {"simulation": "rev-vdW-DF2's at 375 °C", "outcome": "the cycles deposit an excess of the co-reactant's metal, off the film's composition, with solid C favoured; the co-reactant by itself, from the clean face, goes on depositing its own metal", "its last cycle's balance for each Ru atom, to two figures, without traces but with side reactions, which an endless supply of gas can make huge": "Ru(Me-amd)2(CO)2(g) + 150000 [Al(N(CH3)2)3]2(g) + 36000 Al(N(CH3)2)3(g) → 0.11 Ru4Al13(s) + 0.56 RuAl6(s) + 1900 Al(s) + 320000 AlH(N(CH3)2)2(g) + 1200 AlH2(N(CH3)2)(g) + 1.7 CH3CHNCH3(g) + 0.47 CH3NCCH2(g) + 2700 HN(CH3)2(g) + 330000 CH3NCH2(g) + 18 C2H4(g) + 0.68 CH3NH2(g) + 100 CH2NH(g) + 29 C2H2(g) + 0.75 HCN(g) + 2 CO(g) + 91 H2(g) + 9.1 CH3(g) + 2 CH4(g) + 0.7 NH3(g)", "route": "One closed route along that cycle's net flows, for one unit of RuAl6. Others run beside it, so its net reaction needn't be the balance. On balance this route takes up no H2.", "net": {"reaction": "Ru(Me-amd)2(CO)2(g) + 3 [Al(N(CH3)2)3]2(g) → RuAl6(s) + 2 CH3CHNCH3(g) + 9 HN(CH3)2(g) + 9 CH3NCH2(g) + CH2NH(g) + HCN(g) + 2 CO(g)", "electronic energy, and free energy at 200, 300 and 400 °C with each gas at 1 bar, in eV": {"rev-vdW-DF2": [23.51, 6.08, 2.76, -0.52], "r²SCAN+rVV10": [25.36, 7.94, 4.62, 1.34], "optB88-vdW": [25.19, 7.76, 4.45, 1.16], "RPBE": [14.66, -2.77, -6.08, -9.37]}, "agreement": "The functionals disagree on the sign at 300 °C, where they differ by up to 10.70 eV, or 239% of its mean size.", "by_other_methods": {"about": "Enthalpy at 298 K, partly from measurement. The gases and the solid's free atoms are in each method, in Gaussians, with rev-vdW-DF2's vibrations. The atoms condense by their elements' measured enthalpies of sublimation (CRC Handbook, 2000), and a compound forms from its elements in rev-vdW-DF2. It has no spin–orbit coupling, whose lowering of a heavy atom would put deposition further downhill. No rate or simulation uses it. Against the tabulated enthalpies of 12 reductions of gaseous halides and oxides by H₂, the mean absolute error was 0.46 eV (20% of the mean size) in ωB97M-V, 0.55 (23%) in ωB97M(2) and 0.35 (15%) in CCSD(T). So ωB97M-V missed our pass mark (0.5 eV and 15%). On the 26 reactions by which the slabs' methods were checked, the mean absolute error was 0.72 eV (21% of the mean size) in ωB97M-V, 0.85 (25%) in ωB97M(2) and 0.32 (9.4%) in CCSD(T). On the 3 that burn ligands, the mean absolute error was 1.68 eV (2.7% of the mean size) in ωB97M-V, 1.68 (2.7%) in ωB97M(2) and 0.32 (2.1%) in CCSD(T) (on the 1 that gave a value). No scored case had Rh or Ir.", "enthalpy_at_25_°C_eV": {"ωB97M-V": 23.09, "ωB97M(2)": 23.4}}}, "doses": [{"dose": "Ru(Me-amd)2(CO)2", "sum": "Ru(Me-amd)2(CO)2(g) → Ru(CO)* + 2 CH3CHNCH3(g) + CH2NH(g) + HCN(g) + CO(g)", "steps": [{"step": "Ru(Me-amd)2(CO)2(g) → Ru(Me-amd)2(CO)2*", "rev-vdW-DF2": [-2.19, 0.0, 3.6, 3.6, 3.6], "r²SCAN+rVV10": [-2.23, 0.0, 3.6, 3.6, 3.6], "optB88-vdW": [-2.43, 0.0, 3.6, 3.6, 3.6], "RPBE": [-0.07, 0.0, -4.8, -4.8, -4.8]}, {"step": "Ru(Me-amd)2(CO)2* → Ru(Me-amd)2(CO)* + CO*", "note": "Its top is the highest of several saddles.", "rev-vdW-DF2": [-2.17, 0.93, 3.4, 5.1, 6.4], "r²SCAN+rVV10": [-2.27, 0.84, 4.5, 6.0, 7.1], "optB88-vdW": [-2.14, 0.99, 2.8, 4.6, 5.9], "RPBE": [-1.94, 1.03, 2.4, 4.3, 5.7], "bonds_at_the_saddle": "Ru–C 2.81 Å", "log10_prefactor": 13.3}, {"step": "Ru(Me-amd)2(CO)* → Ru(Me-amd)(CO)* + Me-amd*", "rev-vdW-DF2": [-0.76, 0.39, 9.6, 10.3, 10.8], "r²SCAN+rVV10": [-0.59, 0.56, 7.8, 8.8, 9.5], "optB88-vdW": [-0.8, 0.35, 10.1, 10.7, 11.1], "RPBE": [-1.14, 0.26, 11.0, 11.5, 11.8], "bonds_at_the_saddle": "Ru–N 2.96 Å", "log10_prefactor": 13.7}, {"step": "Ru(Me-amd)(CO)* → Ru(CO)* + Me-amd*", "rev-vdW-DF2": [0.06, 0.8, 4.7, 6.2, 7.3], "r²SCAN+rVV10": [0.27, 0.83, 4.4, 6.0, 7.1], "optB88-vdW": [0.0, 0.72, 5.6, 7.0, 7.9], "RPBE": [-0.52, 0.55, 7.3, 8.4, 9.2], "bonds_at_the_saddle": "Ru–N 3.81 Å", "log10_prefactor": 13.3}, {"step": "Me-amd* → CH3CNCH3* + CH3N*", "times": "2", "rev-vdW-DF2": [0.78, 1.19, 0.7, 2.8, 4.2], "r²SCAN+rVV10": [0.95, 1.43, -1.8, 0.7, 2.4], "optB88-vdW": [0.7, 1.1, 1.7, 3.6, 4.9], "RPBE": [0.81, 1.4, -1.6, 0.9, 2.6], "bonds_at_the_saddle": "N–C 2.00 Å", "log10_prefactor": 13.2}, {"step": "CH3N* → CH2N* + H*", "rev-vdW-DF2": [0.3, 0.55, 8.1, 8.9, 9.5], "r²SCAN+rVV10": [0.51, 0.72, 6.4, 7.5, 8.3], "optB88-vdW": [0.21, 0.51, 8.6, 9.3, 9.8], "RPBE": [0.07, 0.45, 9.1, 9.8, 10.2], "bonds_at_the_saddle": "C–H 1.69 Å", "log10_prefactor": 13.8}, {"step": "CH2N* → HCN* + H*", "rev-vdW-DF2": [0.33, -3.7, -0.8, 1.2], "r²SCAN+rVV10": [0.33, 1.78, -4.4, -1.4, 0.7], "optB88-vdW": [0.36, 1.83, -4.9, -1.8, 0.3], "RPBE": [0.64, 2.04, -7.2, -3.7, -1.2], "bonds_at_the_saddle": "C–H 1.55 Å", "log10_prefactor": 14.2}, {"step": "HCN* → HCN(g)", "rev-vdW-DF2": [1.54, 1.54, 1.4, 4.2, 6.1], "r²SCAN+rVV10": [1.64, 1.64, 0.3, 3.3, 5.4], "optB88-vdW": [1.5, 1.5, 1.8, 4.5, 6.4], "RPBE": [0.8, 0.8, 9.3, 10.7, 11.7], "log10_prefactor": 17.7}, {"step": "CO* → CO(g)", "rev-vdW-DF2": [0.86, 0.86, 6.8, 8.2, 9.2], "r²SCAN+rVV10": [0.86, 0.86, 6.7, 8.2, 9.1], "optB88-vdW": [0.88, 0.88, 6.6, 8.0, 9.0], "RPBE": [0.59, 0.59, 9.6, 10.5, 11.1], "log10_prefactor": 15.7}, {"step": "CH3CNCH3* + H* → CH3CHNCH3*", "times": "2", "rev-vdW-DF2": [0.0, 0.44, 7.7, 8.5, 9.0], "r²SCAN+rVV10": [-0.06, 0.42, 7.9, 8.6, 9.2], "optB88-vdW": [0.06, 0.49, 7.1, 8.0, 8.6], "RPBE": [0.21, 0.56, 6.4, 7.4, 8.1], "bonds_at_the_saddle": "C–H 1.59 Å", "log10_prefactor": 12.3}, {"step": "CH3CHNCH3* → CH3CHNCH3(g)", "times": "2", "rev-vdW-DF2": [1.43, 1.43, 3.4, 5.9, 7.7], "r²SCAN+rVV10": [4.4, 6.8, 8.4], "optB88-vdW": [1.54, 1.54, 2.2, 5.0, 6.9], "RPBE": [0.52, 0.52, 13.0, 13.1, 13.1], "log10_prefactor": 18.5}, {"step": "CH3N* + H* → CH3NH*", "rev-vdW-DF2": [-0.61, 0.78, 5.7, 7.2, 8.2], "r²SCAN+rVV10": [-0.77, 0.7, 6.6, 7.9, 8.8], "optB88-vdW": [-0.54, 0.9, 4.5, 6.1, 7.3], "RPBE": [-0.75, 0.71, 6.5, 7.8, 8.7], "bonds_at_the_saddle": "N–H 1.50 Å", "log10_prefactor": 14.1}, {"step": "CH3NH* → CH2NH* + H*", "rev-vdW-DF2": [0.62, 0.3, 2.6, 4.1], "r²SCAN+rVV10": [0.87, 1.46, -1.0, 1.4, 3.2], "optB88-vdW": [0.53, 1.32, 0.5, 2.7, 4.2], "RPBE": [0.66, 1.35, 0.2, 2.4, 4.0], "bonds_at_the_saddle": "C–H 1.92 Å", "log10_prefactor": 14.3}, {"step": "CH2NH* → CH2NH(g)", "rev-vdW-DF2": [1.74, 1.74, -0.4, 2.7, 4.9], "r²SCAN+rVV10": [1.69, 1.69, 0.2, 3.2, 5.3], "optB88-vdW": [1.82, 1.82, -1.2, 2.1, 4.4], "RPBE": [5.6, 7.7, 9.1], "log10_prefactor": 18.1}]}, {"dose": "Al(N(CH3)2)3", "sum": "3 [Al(N(CH3)2)3]2(g) + Ru(CO)* → RuAl6(s) + 9 HN(CH3)2(g) + 9 CH3NCH2(g) + CO(g)", "steps": [{"step": "[Al(N(CH3)2)3]2(g) → 2 Al(N(CH3)2)3*", "times": "3", "rev-vdW-DF2": [-4.02, 0.0, 4.7, 4.6, 4.3], "r²SCAN+rVV10": [-4.12, 0.0, 4.7, 4.6, 4.5], "optB88-vdW": [-4.07, 0.0, 4.7, 4.6, 4.5], "RPBE": [-1.45, 0.0, -0.3, -1.7, -2.7]}, {"step": "Al(N(CH3)2)3* → Al(N(CH3)2)2* + N(CH3)2*", "times": "6", "rev-vdW-DF2": [0.3, 0.8, 5.1, 6.5, 7.5], "r²SCAN+rVV10": [0.52, 0.93, 3.7, 5.4, 6.6], "optB88-vdW": [0.36, 0.78, 5.2, 6.6, 7.6], "RPBE": [0.12, 0.64, 6.7, 7.9, 8.7], "bonds_at_the_saddle": "Al–N 3.14 Å", "log10_prefactor": 13.5}, {"step": "Al(N(CH3)2)2* → Al(N(CH3)2)* + N(CH3)2*", "times": "6", "rev-vdW-DF2": [0.53, 0.94, 3.6, 5.3, 6.5], "r²SCAN+rVV10": [0.81, 1.16, 1.3, 3.4, 4.9], "optB88-vdW": [0.52, 0.92, 3.8, 5.5, 6.6], "RPBE": [0.42, 0.98, 3.2, 5.0, 6.2], "bonds_at_the_saddle": "Al–N 3.14 Å", "log10_prefactor": 13.6}, {"step": "Al(N(CH3)2)* → Al* + N(CH3)2*", "times": "6", "rev-vdW-DF2": [0.43, 0.9, 4.3, 5.9, 7.0], "r²SCAN+rVV10": [0.58, 1.13, 1.7, 3.8, 5.2], "optB88-vdW": [0.41, 0.83, 5.0, 6.5, 7.5], "RPBE": [0.29, 0.84, 4.9, 6.4, 7.4], "bonds_at_the_saddle": "Al–N 3.46 Å", "log10_prefactor": 13.7}, {"step": "N(CH3)2* → CH3NCH2* + H*", "times": "9", "rev-vdW-DF2": [0.45, 2.4, 4.3, 5.7], "r²SCAN+rVV10": [0.68, 1.28, 1.3, 3.5, 5.0], "optB88-vdW": [0.35, 1.17, 2.5, 4.5, 5.8], "RPBE": [0.45, 1.16, 2.6, 4.5, 5.9], "bonds_at_the_saddle": "C–H 1.85 Å", "log10_prefactor": 14.7}, {"step": "N(CH3)2* + H* → HN(CH3)2*", "times": "9", "rev-vdW-DF2": [0.11, 1.08, 2.7, 4.7, 6.1], "r²SCAN+rVV10": [-0.16, 0.91, 4.5, 6.2, 7.3], "optB88-vdW": [0.22, 1.23, 1.2, 3.4, 5.0], "RPBE": [0.08, 1.16, 1.9, 4.0, 5.5], "bonds_at_the_saddle": "N–H 1.48 Å", "log10_prefactor": 14.2}, {"step": "HN(CH3)2* → HN(CH3)2(g)", "times": "9", "rev-vdW-DF2": [1.14, 1.14, 5.8, 7.7, 9.0], "r²SCAN+rVV10": [1.22, 1.22, 5.0, 7.0, 8.4], "optB88-vdW": [5.4, 7.4, 8.7], "RPBE": [0.47, 0.47, 12.9, 13.1, 13.1], "log10_prefactor": 17.7}, {"step": "CH3NCH2* → CH3NCH2(g)", "times": "9", "rev-vdW-DF2": [1.63, 1.63, 1.0, 3.9, 5.9], "r²SCAN+rVV10": [1.56, 1.56, 1.7, 4.5, 6.4], "optB88-vdW": [1.72, 1.72, 0.0, 3.1, 5.2], "RPBE": [0.91, 0.91, 8.7, 10.2, 11.3], "log10_prefactor": 18.2}, {"step": "Ru(CO)* → Ru* + CO*", "rev-vdW-DF2": [1.42, 1.91, -8.1, -4.6, -2.2], "r²SCAN+rVV10": [1.49, 1.99, -9.0, -5.4, -2.8], "optB88-vdW": [1.35, 1.91, -8.1, -4.6, -2.2], "RPBE": [1.37, 2.17, -10.9, -7.0, -4.2], "bonds_at_the_saddle": "Ru–C 3.42 Å", "log10_prefactor": 12.2}, {"step": "CO* → CO(g)", "values": "as above"}, {"step": "Ru* → Ru(s)", "reaction_energy_eV": {"rev-vdW-DF2": -1.54, "r²SCAN+rVV10": -1.83, "optB88-vdW": -1.37, "RPBE": -1.11}}, {"step": "1/6 Ru(s) + Al* → 1/6 RuAl6(s)", "times": "6", "reaction_energy_eV": {"rev-vdW-DF2": -1.14, "r²SCAN+rVV10": -1.45, "optB88-vdW": -1.07, "RPBE": -1.1}}]}]}, "competing_reactions": {"fastest_steps_of_each_reactant_and_ligand": {"Ru(Me-amd)2(CO)2*": [{"step": "Ru(Me-amd)2(CO)2* → Ru(Me-amd)2(CO)* + CO*", "values": "as above"}, {"step": "Ru(Me-amd)2(CO)2* → Ru(Me-amd)(CO)2* + Me-amd*", "rev-vdW-DF2": [-3.64, 1.0, 1.9, 3.8, 5.1], "r²SCAN+rVV10": [-3.81, 1.0, 2.0, 3.8, 5.1], "optB88-vdW": [-3.5, 0.98, 2.2, 4.0, 5.3], "RPBE": [-3.47, 0.79, 4.1, 5.6, 6.7], "bonds_at_the_saddle": "Ru–N 2.28 Å", "log10_prefactor": 12.6}, {"step": "Ru(Me-amd)2(CO)2* → Ru(Me-amd)2(CO)2(g)", "rev-vdW-DF2": [2.19, 2.19, -1.2, 2.9, 5.7], "r²SCAN+rVV10": [2.23, 2.23, -1.6, 2.5, 5.3], "optB88-vdW": [2.43, 2.43, -3.7, 0.8, 3.9], "RPBE": [0.07, 0.07, 13.0, 13.1, 13.1], "log10_prefactor": 22.1}], "Al(N(CH3)2)3*": [{"step": "Al(N(CH3)2)3* → Al(N(CH3)2)2* + N(CH3)2*", "values": "as above"}, {"step": "Al(N(CH3)2)3* → Al(N(CH3)2)3(g)", "rev-vdW-DF2": [2.96, 2.96, -10.9, -5.5, -1.8], "r²SCAN+rVV10": [3.12, 3.12, -12.6, -6.9, -3.0], "optB88-vdW": [3.05, 3.05, -11.9, -6.4, -2.5], "RPBE": [1.15, 1.15, 8.4, 10.4, 11.7], "log10_prefactor": 20.5}], "H2*": [{"step": "H2* → H2(g)", "rev-vdW-DF2": [0.05, 0.05, 11.7, 11.7, 11.6], "r²SCAN+rVV10": [0.04, 0.04, 11.8, 11.7, 11.6], "optB88-vdW": [0.06, 0.06, 11.6, 11.6, 11.5], "RPBE": [-0.01, 0.0, 12.3, 12.1, 12.0], "log10_prefactor": 12.1}, {"step": "H2* → 2 H*", "rev-vdW-DF2": [-0.34, 0.86, 1.5, 2.9, 3.9], "r²SCAN+rVV10": [-0.15, 0.84, 1.6, 3.0, 4.0], "optB88-vdW": [-0.44, 0.91, 0.9, 2.4, 3.4], "RPBE": [-0.33, 0.98, 0.2, 1.8, 3.0], "bonds_at_the_saddle": "H–H 1.11 Å", "log10_prefactor": 10.4}], "Me-amd*": [{"step": "Me-amd* → CH3CNCH3* + CH3N*", "values": "as above"}, {"step": "Me-amd* → CH3NC(CH3)NCH2* + H*", "rev-vdW-DF2": [0.43, 1.59, -2.8, -0.2, 1.7], "r²SCAN+rVV10": [0.69, 1.66, -3.6, -0.9, 1.1], "optB88-vdW": [0.34, 1.67, -3.7, -0.9, 1.1], "RPBE": [0.48, 1.75, -4.6, -1.6, 0.5], "bonds_at_the_saddle": "C–H 1.50 Å", "log10_prefactor": 13.8}], "CO*": [{"step": "CO* → CO(g)", "values": "as above"}, {"step": "CO* → C* + O*", "rev-vdW-DF2": [-0.47, 0.68, 4.5, 5.7, 6.5], "r²SCAN+rVV10": [-0.29, 0.87, 2.5, 4.0, 5.1], "optB88-vdW": [-0.59, 0.61, 5.3, 6.3, 7.0], "RPBE": [-0.27, 1.0, 1.1, 2.9, 4.1], "bonds_at_the_saddle": "C–O 2.13 Å", "log10_prefactor": 11.7}], "N(CH3)2*": [{"step": "N(CH3)2* → CH3NCH2* + H*", "values": "as above"}]}, "the_precursor_alone": {"about": "One dose and purge of the precursor on the clean face at 400 °C, in rev-vdW-DF2's simulation.", "gases_given_off_less_taken_up_per_nm2": {"CH3CHNCH3(g)": 5.2, "Ru(Me-amd)2(CO)2(g)": -3.2, "CO(g)": 3.2, "NH3(g)": 1.9, "CH2NH(g)": 1.7, "C2H2(g)": 1.5, "C2H4(g)": 1.3}, "left_on_each_nm2": {"Ru(CO)*": 2.9, "N*": 2.0, "CHCN*": 0.87, "Ru(CO)2*": 0.16}, "one_of_its_routes": "Ru(Me-amd)2(CO)2(g) → Ru(CO)* + 8/5 CH3CHNCH3(g) + 2 CH2NH(g) + 1/5 C2H2(g) + 2/5 CHCN* + CO(g)", "steps": [{"step": "Ru(Me-amd)2(CO)2(g) → Ru(Me-amd)2(CO)2*", "values": "as above"}, {"step": "Ru(Me-amd)2(CO)2* → Ru(Me-amd)2(CO)* + CO*", "values": "as above"}, {"step": "Ru(Me-amd)2(CO)* → Ru(Me-amd)(CO)* + Me-amd*", "values": "as above"}, {"step": "Ru(Me-amd)(CO)* → Ru(CO)* + Me-amd*", "values": "as above"}, {"step": "Me-amd* → CH3NC(CH3)NCH2* + H*", "times": "2/5", "values": "as above"}, {"step": "CH3NC(CH3)NCH2* → CH3NC(CH3)NCH* + H*", "times": "2/5", "rev-vdW-DF2": [0.93, 1.47, -0.6, 1.9, 3.6], "r²SCAN+rVV10": [1.0, 1.57, -1.7, 1.0, 2.9], "optB88-vdW": [0.94, 1.47, -0.6, 1.9, 3.6], "RPBE": [1.12, 1.51, -1.1, 1.5, 3.3], "bonds_at_the_saddle": "C–H 1.92 Å", "log10_prefactor": 14.8}, {"step": "Me-amd* → CH3CNCH3* + CH3N*", "times": "8/5", "values": "as above"}, {"step": "CH3NC(CH3)NCH* → CH3NC(CH3)N* + CH*", "times": "2/5", "rev-vdW-DF2": [-0.21, 1.03, 3.1, 5.0, 6.3], "r²SCAN+rVV10": [-0.15, 1.1, 2.4, 4.4, 5.8], "optB88-vdW": [-0.28, 0.97, 3.8, 5.5, 6.7], "RPBE": [-0.37, 0.91, 4.4, 6.0, 7.2], "bonds_at_the_saddle": "C–N 2.25 Å", "log10_prefactor": 14.0}, {"step": "CH3NC(CH3)N* → CH3NC(CH2)N* + H*", "times": "2/5", "rev-vdW-DF2": [-0.1, 1.26, 0.1, 2.2, 3.6], "r²SCAN+rVV10": [0.01, 1.25, 0.2, 2.2, 3.7], "optB88-vdW": [-0.14, 1.34, -0.8, 1.4, 3.0], "RPBE": [0.09, 1.53, -2.8, -0.3, 1.6], "bonds_at_the_saddle": "C–H 1.55 Å", "log10_prefactor": 13.2}, {"step": "CH3NC(CH2)N* → CH2CN* + CH3N*", "times": "2/5", "rev-vdW-DF2": [0.88, 1.36, -0.1, 2.3, 4.1], "r²SCAN+rVV10": [1.0, 1.55, -2.1, 0.7, 2.6], "optB88-vdW": [0.82, 1.26, 1.0, 3.2, 4.8], "RPBE": [0.93, 1.8, 3.9, 5.4], "bonds_at_the_saddle": "C–N 2.07 Å", "log10_prefactor": 14.3}, {"step": "CH2CN* → CHCN* + H*", "times": "2/5", "rev-vdW-DF2": [0.45, 1.5, -0.4, 2.2, 4.0], "r²SCAN+rVV10": [0.63, 1.51, -0.5, 2.1, 3.9], "optB88-vdW": [0.34, 1.52, -0.6, 2.0, 3.8], "RPBE": [0.16, 1.3, 1.8, 4.0, 5.5], "bonds_at_the_saddle": "C–H 1.53 Å", "log10_prefactor": 15.4}, {"step": "CO* → CO(g)", "values": "as above"}, {"step": "2 CH* → C2H2*", "times": "1/5", "rev-vdW-DF2": [-0.87, 0.91, 2.8, 4.5, 5.7], "r²SCAN+rVV10": [-0.76, 0.92, 2.6, 4.4, 5.6], "optB88-vdW": [-1.01, 0.93, 2.5, 4.3, 5.5], "RPBE": [-1.04, 1.05, 1.2, 3.2, 4.6], "bonds_at_the_saddle": "C–C 2.32 Å", "log10_prefactor": 12.5}, {"step": "C2H2* → C2H2(g)", "times": "1/5", "rev-vdW-DF2": [1.75, 1.75, -1.6, 1.5, 3.7], "r²SCAN+rVV10": [1.64, 1.64, -0.4, 2.5, 4.6], "optB88-vdW": [1.84, 1.84, -2.5, 0.8, 3.1], "RPBE": [1.39, 1.39, 2.2, 4.7, 6.4], "log10_prefactor": 17.0}, {"step": "CH3CNCH3* + H* → CH3CHNCH3*", "times": "8/5", "values": "as above"}, {"step": "CH3CHNCH3* → CH3CHNCH3(g)", "times": "8/5", "values": "as above"}, {"step": "CH3N* + H* → CH3NH*", "times": "2", "values": "as above"}, {"step": "CH3NH* → CH2NH* + H*", "times": "2", "values": "as above"}, {"step": "CH2NH* → CH2NH(g)", "times": "2", "values": "as above"}]}, "by_thermodynamics": {"about": "Each reactant's most favourable overall reaction by itself or with the film, whatever its rate, among the calculated solids and this network's gases, by rev-vdW-DF2's free energy at 300 °C.", "Ru(Me-amd)2(CO)2": {"reaction": "16/3 RuAl(s) + Ru(Me-amd)2(CO)2(g) → 2/3 Al2O3(s) + 4 AlN(s) + 19/3 Ru(s) + 11/2 C(s) + 9/2 CH4(g)", "electronic energy, and free energy at 200, 300 and 400 °C with each gas at 1 bar, in eV": {"rev-vdW-DF2": [-15.93, -17.2, -17.38, -17.55], "r²SCAN+rVV10": [-16.79, -18.06, -18.25, -18.41], "optB88-vdW": [-17.0, -18.27, -18.45, -18.62], "RPBE": [-12.39, -13.67, -13.85, -14.01]}, "agreement": "The functionals agree on the sign at 300 °C, where they differ by up to 4.60 eV, or 27% of its mean size."}, "Al(N(CH3)2)3": {"reaction": "4 RuAl(s) + [Al(N(CH3)2)3]2(g) → 6 AlN(s) + 4 Ru(s) + 3 C(s) + 9 CH4(g)", "electronic energy, and free energy at 200, 300 and 400 °C with each gas at 1 bar, in eV": {"rev-vdW-DF2": [-13.65, -18.98, -19.92, -20.84], "r²SCAN+rVV10": [-14.42, -19.75, -20.69, -21.61], "optB88-vdW": [-14.43, -19.76, -20.7, -21.62], "RPBE": [-12.83, -18.16, -19.1, -20.02]}, "agreement": "The functionals agree on the sign at 300 °C, where they differ by up to 1.60 eV, or 8% of its mean size."}, "H2": "none"}, "decomposition_in_the_gas": {"method": "Single points in Gaussian bases in our DFT code, on PBE0-D3(BJ) structures, for the single steps that a search with the learned potential OrbMol-v2 found likeliest. Saddles have transition-state theory's rates, and bonds that break without one a ceiling, from rejoining at every collision. The rates are for 10 Pa of the vapour in 100 Pa of N2, and are forward ones alone, so less is lost where the products rejoin. Surfaces, chains and routes of several steps aren't counted, and can be far faster. Against 5 measured rates of silanes' and aluminium alkyls' eliminations at high pressure, the rates were off by a mean factor of 18.1 in ωB97M-V, 19.8 in PBE0-D3(BJ) and 86.0 in r²SCAN-D4. As free-energy barriers, in ωB97M-V, 8 differences between them of over 0.2 eV (0.68 on average) were 29% off, and 100% had the right sign. So ωB97M-V missed our pass mark (tenfold, with differences under 50% off and 85% right in sign). No transition metal's rate was checked, nor the slowing at low pressure. These rates aren't in the simulation.", "Ru(Me-amd)2(CO)2": {"fastest_at_400_°C": "Ru(Me-amd)2(CO)2 → Ru(Me-amd)2(CO) + CO", "log10 of a ceiling on the calculated channels' forward rate per second at 200, 300 and 400 °C": {"ωB97M-V": [0.5, 3.6, 5.7], "PBE0-D3(BJ)": [-1.7, 1.6, 4.0], "r²SCAN-D4": [-1.7, 2.1, 3.8], "ωB97M(2)": [-1.5, 2.0, 4.4], "CCSD(T)": [-0.5, 2.7, 5.0]}}, "Al(N(CH3)2)3": {"fastest_at_400_°C": "Al(N(CH3)2)3 → AlH(N(CH3)2)2 + CH3NCH2", "doubts": ["These are the rates of the route through single Al(N(CH3)2)3 alone, and neither the vapour's rate nor a ceiling on it: at 300 °C it's mostly oligomers, which may decompose far faster by themselves.", "Some of these results are doubtful; see the notes after them."], "log10 of the calculated channels' forward rate per second at 200, 300 and 400 °C": {"ωB97M-V": [-10.5, -5.0, -1.2], "PBE0-D3(BJ)": [-9.6, -4.3, -0.5], "r²SCAN-D4": [-8.3, -3.2, 0.4], "ωB97M(2)": [-10.5, -5.0, -1.2], "CCSD(T)": [-10.8, -5.3, -1.4]}, "notes_on_the_results": {"doubts": ["The splitting of Al2(N(CH3)2)6 isn't counted as decomposition. In ωB97M-V, under 0.1% of the formula units in 10 Pa are single Al(N(CH3)2)3 at 100 °C, and 16.8% at 400 °C. The total lacks their reactions with each other, and the oligomers' own channels."]}}, "H2": {"fastest_at_400_°C": "H2 → 2 H", "log10 of a ceiling on the calculated channels' forward rate per second at 200, 300 and 400 °C": {"ωB97M-V": [-39.8, -31.6, -25.8], "PBE0-D3(BJ)": [-38.0, -30.1, -24.5], "r²SCAN-D4": [-39.4, -31.3, -25.6], "ωB97M(2)": [-39.8, -31.6, -25.8], "CCSD(T)": [-40.2, -31.9, -26.1]}}}}, "simulated_growth": {"about": "Simulated every 25 °C. Growth is the metal's atoms a nm² in the last cycle, and counts from 0.15. It's unlimited, as in chemical vapour deposition, if it's over 30 or if a dose of the precursor by itself still deposits over a quarter as much after 200 to 1,900 s of it, on the shared steps, which lack any traps or routes that this cycle's add. That deposit may then still be changing, by tenfold or more. What one reactant deposits otherwise is named at about that share, and etching is a net loss of the metal. Such rates assume an endless supply of gas. Self-limited growth needn't be saturated, since the cycle may clear the residues that stop a reactant by itself. A window is where growth is self-limited, the metal's share of the deposit is within 9 at.% of the film's, the precursor doesn't go on depositing with its residues, and no foreign solid is named. One is named only if it's favoured at the end of every dose (in unlimited growth, of the precursor's), among the elements and the incomplete set of compounds, nearly all binary, that were calculated. The face also has to hold over one atom a nm² of each of its foreign elements, even if only in whole ligands, so a solid may be favoured within a window too. Of several, the one that gains most for each of its atoms is named, though another may be more stable. All four functionals put every checked deposition from a halide, a carbonyl or RuO4 too far uphill, by about half of its enthalpy's mean size, so a lack of growth, or etching, may be false even where they agree.", "doubt": "Its outcome depends on steps whose tops weren't found. Any metal from the precursor by itself grows at this compound face's rates, though it would soon cover the face, so such growth may be false. As the precursor lands, a ligand already lets go of much of its hold on the metal, so its binding includes that, and its first barriers aren't those of the whole molecule. Whether a search finds such a form is partly chance, and can make similar precursors' binding differ by over 2 eV. The precursor's carbon has no sink in the model's main runs, so any that stays shuts the face, and limits the growth by assumption. A lack of deposition by the precursor alone, or a window's upper end, is therefore no sign that it's stable. In the other limit, if its carbon can also become graphite with no barrier, which may be too easy, the precursor alone first goes on depositing at 400 °C in rev-vdW-DF2. Only bare C atoms and chains become graphite, so any other fragments can jam the face, and delay that by over 100 K.", "rev-vdW-DF2": {"outcomes": {"50 to 150 °C": "no growth of RuAl, with solid C favoured", "175 to 200 °C": "no growth of RuAl, with solid Al2O3 favoured", "225 °C": "no growth of RuAl, with solid Al2O3 favoured; the co-reactant by itself, from the clean face, goes on depositing its own metal", "250 °C": "the cycles deposit an excess of the co-reactant's metal, with solid Al2O3 favoured; the co-reactant by itself, from the clean face, goes on depositing its own metal", "275 to 300 °C": "the cycles deposit an excess of the co-reactant's metal, with solid AlN favoured; the co-reactant by itself, from the clean face, goes on depositing its own metal", "325 to 350 °C": "the cycles deposit an excess of the co-reactant's metal, with solid C favoured; the co-reactant by itself, from the clean face, goes on depositing its own metal", "375 to 425 °C": "the cycles deposit an excess of the co-reactant's metal, off the film's composition, with solid C favoured; the co-reactant by itself, from the clean face, goes on depositing its own metal", "450 to 475 °C": "unlimited growth, off the film's composition, with solid AlN favoured; the co-reactant by itself, from the clean face, goes on depositing its own metal", "500 to 525 °C": "unlimited growth, off the film's composition, with solid AlN favoured; a dose converts or removes nearly all of the main solid within reach, so the amounts may depend on that assumed depth; the co-reactant by itself, from the clean face, goes on depositing its own metal", "550 to 650 °C": "unlimited growth, off the film's composition, with solid C favoured; a dose converts or removes nearly all of the main solid within reach, so the amounts may depend on that assumed depth; the co-reactant by itself, from the clean face, goes on depositing its own metal"}, "°C": [100, 150, 200, 250, 300, 350, 400], "Ru in a cycle": [0, 0, 0, 0, 0, 0.077, 0.86], "Al in a cycle": [0, 0.025, 0.042, 1.6, 4.2, 110, 2400], "Ru from the precursor alone, with no sink for its carbon": [0, 0, 0, 0, 0, 0.011, 0.17], "Ru from the precursor alone, if its residues can form solids, and its carbon graphite, with no barrier": [0, 0, 0, 0, 0, 0.012, 0.17], "atoms from Al(N(CH3)2)3 alone, in one dose after a long exposure of the clean face": [0, 0.089, 0.13, 2.6, 69, 940, 9800], "still_changing_in_the_last_cycle": "175, 250 and 325 to 350 °C", "C left in broken ligands by its first dose": [0, 0.0072, 0.11, 1.6, 3.5, 2.2, 1.8], "at_225_°C_where_the_cycles_give_no_growth": {"left_on_each_nm2": {"Al*": 7.7, "Ru(CO)*": 3.5, "AlH(N(CH3)2)2*": 1.7, "CH3*": 1.5}, "most_limiting_step": "The face is still slowly filling with C, N and O, of which the doses remove less than they bring."}}, "r²SCAN+rVV10": {"outcomes": {"50 to 275 °C": "no growth of RuAl, with solid C favoured", "300 °C": "no growth of RuAl, with solid Al2O3 favoured", "325 °C": "no growth of RuAl, with solid AlN favoured; the co-reactant by itself, from the clean face, goes on depositing its own metal", "350 °C": "the cycles deposit an excess of the co-reactant's metal, with solid AlN favoured; the co-reactant by itself, from the clean face, goes on depositing its own metal", "375 °C": "the cycles deposit an excess of the co-reactant's metal, with solid C favoured; the co-reactant by itself, from the clean face, goes on depositing its own metal", "400 to 425 °C": "growth, off the film's composition, with solid C favoured; the co-reactant by itself, from the clean face, goes on depositing its own metal", "450 °C": "the cycles deposit an excess of the co-reactant's metal, off the film's composition, with solid C favoured; the co-reactant by itself, from the clean face, goes on depositing its own metal", "475 to 525 °C": "unlimited growth, off the film's composition, with solid AlN favoured; the co-reactant by itself, from the clean face, goes on depositing its own metal", "550 to 575 °C": "unlimited growth, off the film's composition, with solid AlN favoured; a dose converts or removes nearly all of the main solid within reach, so the amounts may depend on that assumed depth; the co-reactant by itself, from the clean face, goes on depositing its own metal", "600 to 650 °C": "unlimited growth, off the film's composition, with solid C favoured; a dose converts or removes nearly all of the main solid within reach, so the amounts may depend on that assumed depth; the co-reactant by itself, from the clean face, goes on depositing its own metal"}, "°C": [100, 150, 200, 250, 300, 350, 400], "Ru in a cycle": [0, 0, 0, 0, 0, 0.014, 0.23], "Al in a cycle": [0, 0, 0, 0.0072, 0.033, 1.7, 8.9], "Ru from the precursor alone, with no sink for its carbon": [0, 0, 0, 0, 0, 0, 0.039], "Ru from the precursor alone, if its residues can form solids, and its carbon graphite, with no barrier": [0, 0, 0, 0, 0, 0, 0.045], "atoms from Al(N(CH3)2)3 alone, in one dose after a long exposure of the clean face": [0, 0, 0.0073, 0.026, 0.023, 0.96, 9.5], "C left in broken ligands by its first dose": [0, 0, 0.011, 0.24, 2.1, 3.9, 3.2], "at_325_°C_where_the_cycles_give_no_growth": {"left_on_each_nm2": {"Al*": 6.1, "Ru(CO)*": 2.7, "AlH(N(CH3)2)2*": 1.6, "CH3NC(CH2)N*": 1.6}, "most_limiting_step": "Ru(CO)* → Ru* + CO*, in the dose and purge of Al(N(CH3)2)3. Its barrier on the bare face is 1.99 eV. Made ten times faster both ways, it raises the growth a few cycles later from 0.0022 to 0.021, the most of 1 tried that pile up no residue. Over the last 20 of 200 more cycles the mean growth is 0.018 with that haste, and 0.0025 without. It makes a bare adatom, which real growth may not need."}}, "optB88-vdW": {"outcomes": {"50 to 150 °C": "no growth of RuAl, with solid C favoured", "175 to 200 °C": "no growth of RuAl, with solid Al2O3 favoured", "225 °C": "no growth of RuAl, with solid C favoured; the co-reactant by itself, from the clean face, goes on depositing its own metal", "250 °C": "no growth of RuAl, with solid AlN favoured; the co-reactant by itself, from the clean face, goes on depositing its own metal", "275 °C": "the cycles deposit an excess of the co-reactant's metal, with solid AlN favoured; the co-reactant by itself, from the clean face, goes on depositing its own metal", "300 to 350 °C": "the cycles deposit an excess of the co-reactant's metal, with solid C favoured; the co-reactant by itself, from the clean face, goes on depositing its own metal", "375 to 425 °C": "the cycles deposit an excess of the co-reactant's metal, off the film's composition, with solid C favoured; the co-reactant by itself, from the clean face, goes on depositing its own metal", "450 to 475 °C": "unlimited growth, off the film's composition, with solid AlN favoured; the co-reactant by itself, from the clean face, goes on depositing its own metal", "500 to 525 °C": "unlimited growth, off the film's composition, with solid AlN favoured; a dose converts or removes nearly all of the main solid within reach, so the amounts may depend on that assumed depth; the co-reactant by itself, from the clean face, goes on depositing its own metal", "550 to 650 °C": "unlimited growth, off the film's composition, with solid C favoured; a dose converts or removes nearly all of the main solid within reach, so the amounts may depend on that assumed depth; the co-reactant by itself, from the clean face, goes on depositing its own metal"}, "°C": [100, 150, 200, 250, 300, 350, 400], "Ru in a cycle": [0, 0, 0, 0, 0, 0.061, 0.77], "Al in a cycle": [0, 0.022, 0.012, 0.76, 5.4, 31, 690], "Ru from the precursor alone, with no sink for its carbon": [0, 0, 0, 0, 0, 0.0088, 0.13], "Ru from the precursor alone, if its residues can form solids, and its carbon graphite, with no barrier": [0, 0, 0, 0, 0, 0.0097, 0.13], "atoms from Al(N(CH3)2)3 alone, in one dose after a long exposure of the clean face": [0, 0.02, 0.049, 1.1, 32, 450, 4200], "still_changing_in_the_last_cycle": "175 and 250 to 350 °C", "C left in broken ligands by its first dose": [0.014, 0.027, 0.099, 0.97, 2.7, 1.1, 0.54], "at_250_°C_where_the_cycles_give_no_growth": {"left_on_each_nm2": {"Al*": 8.8, "Ru(CO)*": 2.4, "CH3*": 2.1, "AlH(N(CH3)2)2*": 1.6}, "most_limiting_step": "The face is still slowly filling with C, N and O, of which the doses remove less than they bring."}}, "RPBE": {"outcomes": {"50 to 150 °C": "no growth of RuAl, with solid C favoured", "175 to 225 °C": "no growth of RuAl; the co-reactant by itself, from the clean face, goes on depositing its own metal", "250 to 650 °C": "the cycles deposit an excess of the co-reactant's metal; the co-reactant by itself, from the clean face, goes on depositing its own metal"}, "°C": [100, 150, 200, 250, 300, 350, 400], "Ru in a cycle": [0, 0, 0, 0, 0, 0, 0], "Al in a cycle": [0, 0.048, 0.22, 1.4, 11, 39, 39], "Ru from the precursor alone, with no sink for its carbon": [0, 0, 0, 0, 0, 0, 0], "Ru from the precursor alone, if its residues can form solids, and its carbon graphite, with no barrier": [0, 0, 0, 0, 0, 0, 0], "atoms from Al(N(CH3)2)3 alone, in one dose after a long exposure of the clean face": [0, 0.043, 0.2, 1.3, 11, 39, 39], "still_changing_in_the_last_cycle": "150 to 200 °C", "C left in broken ligands by its first dose": [0, 0, 0, 0, 0, 0, 0], "at_225_°C_where_the_cycles_give_no_growth": {"left_on_each_nm2": {"Al*": 5.4, "H*": 0.38}}}, "rev-vdW-DF2, if every adsorbate crowds every other": {"50 to 175 °C": "no growth of RuAl, with solid C favoured", "200 to 225 °C": "no growth of RuAl, with solid Al2O3 favoured", "250 to 275 °C": "no growth of RuAl, with solid C favoured; the co-reactant by itself, from the clean face, goes on depositing its own metal", "300 °C": "no growth of RuAl, with solid AlN favoured; the co-reactant by itself, from the clean face, goes on depositing its own metal", "325 to 350 °C": "the cycles deposit an excess of the co-reactant's metal, with solid C favoured; the co-reactant by itself, from the clean face, goes on depositing its own metal", "375 °C": "growth, off the film's composition, with solid C favoured; the co-reactant by itself, from the clean face, goes on depositing its own metal", "400 °C": "unlimited growth, off the film's composition, with solid C favoured; the co-reactant by itself, from the clean face, goes on depositing its own metal", "425 to 500 °C": "unlimited growth, off the film's composition, with solid AlN favoured; the co-reactant by itself, from the clean face, goes on depositing its own metal", "525 to 625 °C": "unlimited growth, off the film's composition, with solid C favoured; the co-reactant by itself, from the clean face, goes on depositing its own metal", "650 °C": "unlimited growth, off the film's composition; the co-reactant by itself, from the clean face, goes on depositing its own metal"}}, "one_simulated_cycle": {"about": "Cycle 100 of rev-vdW-DF2's simulation at 375 °C, on each nm². Only the largest amounts are given.", "doses": [{"dose": "Ru(Me-amd)2(CO)2", "gases_given_off_less_taken_up": {"CH3CHNCH3(g)": 0.46, "CO(g)": 0.32, "Ru(Me-amd)2(CO)2(g)": -0.27, "CH3NCH2(g)": 0.18, "HCN(g)": 0.11, "C2H2(g)": 0.1, "H2(g)": 0.057}, "left_after_its_purge": {"Al*": 8.4, "Ru(CO)*": 4.2, "Ru(CO)2*": 0.47, "N*": 0.24, "CHCN*": 0.17}, "change_in_solids": {"Al(s)": -0.21, "RuAl6(s)": 0.036}}, {"dose": "Al(N(CH3)2)3", "gases_given_off_less_taken_up": {"CH3NCH2(g)": 90000, "AlH(N(CH3)2)2(g)": 89000, "[Al(N(CH3)2)3]2(g)": -40000, "Al(N(CH3)2)3(g)": -10000, "HN(CH3)2(g)": 750, "AlH2(N(CH3)2)(g)": 310, "CH2NH(g)": 28}, "left_after_its_purge": {"Al*": 8.5, "Ru(CO)*": 4.1, "Ru(CO)2*": 0.47, "CHCN*": 0.16, "CH3*": 0.063, "N*": 0.062}, "change_in_solids": {"Al(s)": 510, "RuAl6(s)": 0.059}}, {"dose": "H2", "gases_given_off_less_taken_up": {"CO(g)": 0.11, "H2(g)": -0.075, "CH3(g)": 0.044, "NH3(g)": 0.043, "HCN(g)": 0.015, "CH4(g)": 0.0091, "C2H2(g)": 0.006}, "left_after_its_purge": {"Al*": 8.5, "Ru(CO)*": 4.0, "Ru(CO)2*": 0.46, "CHCN*": 0.15}, "change_in_solids": {"Al(s)": -0.51, "RuAl6(s)": 0.057}}]}, "simulated_window_up_to_400_°C": {"rev-vdW-DF2": "none", "r²SCAN+rVV10": "none", "optB88-vdW": "none", "RPBE": "none", "agreement": "No functional has one.", "rev-vdW-DF2, if every adsorbate crowds every other": "none", "rev-vdW-DF2, if the steps whose tops weren't found have no barrier": "none"}}